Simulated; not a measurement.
{"formula": "K4BaH6", "space_group": "Cmcm", "property": "electric field gradients and quadrupole couplings", "method": {"name": "r²SCAN", "program": "dft", "known_error": "In our tests on 74 crystals, 83 quadrupole couplings of various elements lay typically 10% from the measured ones, and within 25% four times in five, though small ones can be far off."}, "notes": ["The gradients are for atoms at rest. Vzz is the tensor's principal value of largest size. A coupling is the size of eQVzz/h, for the isotope's tabulated quadrupole moment Q (Stone, IAEA, INDC(NDS)-0833, 2021). A site's number counts its element's sites in the structure's order.", "Our tests had no ²H.", "The remaining notes are on the crystal's structure and ground state.", "The gap in r²SCAN is typically 20 to 30% too narrow, by our tests."], "caution": "Some of these results are doubtful; see the notes after them.", "structure": {"cell": {"a": 3.921, "b": 13.146, "c": 18.858}, "sites": [["K", "8f", 0, 0.0903, 0.1365], ["K", "8f", 0, 0.361, 0.0442], ["Ba", "4c", 0, 0.8336, 0.25], ["H", "4a", 0, 0, 0], ["H", "4c", 0, 0.2022, 0.25], ["H", "8f", 0, 0.2672, 0.5987], ["H", "8f", 0, 0.4376, 0.1732]], "relaxed_in": "r²SCAN", "starting_structure": "a calculated one from the Alexandria database"}, "values": {"sites": {"K1": {"Vzz_1e21_V_per_m2": -1.67, "asymmetry": 0.23, "Vzz_axis": "at 18° to the line to its nearest atom, an H", "isotope": "39K", "quadrupole_coupling_size_MHz": 2.44, "highest_NQR_line_MHz": 1.23}, "K2": {"Vzz_1e21_V_per_m2": -0.79, "asymmetry": 0.65, "Vzz_axis": "at 46° to the line to its nearest atom, an H", "isotope": "39K", "quadrupole_coupling_size_MHz": 1.15, "highest_NQR_line_MHz": 0.613}, "Ba": {"Vzz_1e21_V_per_m2": -8.28, "asymmetry": 0.21, "isotope": "137Ba", "quadrupole_coupling_size_MHz": 47.2, "highest_NQR_line_MHz": 23.8}, "H1": {"Vzz_1e21_V_per_m2": 0.007, "asymmetry": 0.83, "isotope": "2H", "quadrupole_coupling_size_MHz": 0.0005, "highest_NQR_line_MHz": 0.0005}, "H2": {"Vzz_1e21_V_per_m2": -0.062, "asymmetry": 0.3, "isotope": "2H", "quadrupole_coupling_size_MHz": 0.0043, "highest_NQR_line_MHz": 0.0036}, "H3": {"Vzz_1e21_V_per_m2": -0.037, "asymmetry": 0.21, "isotope": "2H", "quadrupole_coupling_size_MHz": 0.0025, "highest_NQR_line_MHz": 0.002}, "H4": {"Vzz_1e21_V_per_m2": -0.07, "asymmetry": 0.16, "isotope": "2H", "quadrupole_coupling_size_MHz": 0.0049, "highest_NQR_line_MHz": 0.0038}}}, "ground_state": {"method": "r²SCAN", "program": "dft", "energy_above_hull_meV_per_atom": 40, "magnetic_order": "none"}, "notes_on_the_results": {"notes": ["Where the asymmetry is near 1, Vzz's sign and axis say little."]}, "run_times": {"this_property": ["r²SCAN single point with electric field gradients (22 atoms, 80 k-points): 22 s on 4 vCPUs (Intel Xeon)."]}}